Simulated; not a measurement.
{"formula": "Fe2ScTiO6", "space_group": "R3", "property": "effective masses", "method": {"name": "r²SCAN+U without spin–orbit coupling or phonons, as the bare bands' conductivity masses, averaged over each edge's carriers at 300 K", "program": "The DFT code and BoltzTraP2 26.3.1"}, "notes": ["A carrier's mass is the harmonic mean over directions.", "The distance to the next band is the least at one k-point, among the states within 0.1 eV of the edge.", "A density-of-states mass is that of one band with both spins which would hold as many carriers.", "The moments are held in their order, which a real crystal may have lost at 300 K. Another order, even of nearly the same energy, can halve or double a heavy mass.", "These masses can depend strongly on the U, and with the same U two codes differed by a quarter in one of our tests. Real carriers in such a crystal may hop as small polarons, which are left out.", "Coordinates of k are in the reciprocal axes of the conventional cell.", "The remaining notes are on the crystal's structure and ground state.", "In our tests on oxides, the gap in r²SCAN with a U missed measured ones by 0.5 eV on average, and was about as often too wide as too narrow.", "r²SCAN+U can choose the wrong magnetic order, or give one to a crystal that really has none."], "caution": "Some of these results are doubtful; see the notes after them.", "structure": {"cell": {"a": 5.182, "c": 13.82}, "sites": [["Fe", "3a", 0, 0, 0], ["Fe", "3a", 0, 0, 0.4952], ["Sc", "3a", 0, 0, 0.706], ["Ti", "3a", 0, 0, 0.2069], ["O", "9b", 0.0146, 0.3362, 0.2697], ["O", "9b", 0.0487, 0.6751, 0.7713]], "relaxed_in": "r²SCAN+U (U = 2.5 eV on Fe and 1.4 eV on Ti)", "starting_structure": "a calculated one from the Alexandria database"}, "values": {"electron_mass_mₑ": 8.6, "electron_masses_by_direction_mₑ": {"in the ab plane": 14, "along c": 4.8}, "electron_density_of_states_mass_mₑ": 8.9, "effective_density_of_conduction_states_at_300_K_per_cm3": 6.7e+20, "conduction_bottom_at": "Γ", "distance_to_the_next_conduction_band_of_its_spin_eV": 0.04, "distance_to_the_conduction_bottom_of_the_other_spin_eV": 0.86, "hole_mass_mₑ": 22, "hole_masses_by_direction_mₑ": {"in the ab plane": 22, "along c": 22}, "hole_density_of_states_mass_mₑ": 19, "effective_density_of_valence_states_at_300_K_per_cm3": 2.1e+21, "valence_top_at": "near k = (0.44, −0.17, 1.15)", "distance_to_the_next_valence_band_of_its_spin_eV": 1.77, "distance_to_the_valence_top_of_the_other_spin_eV": 1.23}, "ground_state": {"method": "r²SCAN+U", "program": "dft", "energy_above_hull_meV_per_atom": 41, "magnetic_order": "ferrimagnetic"}, "notes_on_the_results": {"on_the_method": {"known_error": "We have no test on magnets or on bands as narrow as its electrons' and holes', whose masses depend strongly on the functional and the U, and whose real carriers often hop as small polarons."}}, "run_times": {"this_property": ["r²SCAN+U single point with band energies, 5 runs (10 atoms, 7×7×7 k-mesh, spin-polarised): from 10 s (bands at 78 k-points) to 32 s (bands at 320 k-points) on 16 vCPUs (AMD EPYC), summing to 1.8 min.", "r²SCAN+U single point with band energies (10 atoms, 7×7×7 k-mesh, bands at 1 k-point, spin-polarised): 24 s on 4 vCPUs (AMD EPYC).", "BoltzTraP2, band interpolation and Boltzmann transport (10 atoms, 4 bands, 413 irreducible k-points): 8 s on 4 vCPUs (AMD EPYC).", "Together these used 30 vCPU-minutes."]}}